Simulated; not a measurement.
{"formula": "Ba2CdUO6", "space_group": "Fm-3m", "property": "refractive index and optical absorption", "method": {"name": "r²SCAN by independent particles, moved to HSE06's gap, without excitons, local fields, phonons or spin–orbit coupling", "program": "dft", "known_error": "In our tests on 54 crystals with direct gaps over 1.2 eV, it missed the refractive index measured below the gap by 3% on average, while Abbe numbers were about a quarter too high, and absorption near the edge was often only half the measured."}, "notes": ["With an empty 5f shell, the real absorption can begin far under HSE06's gap. UO₃'s begins about 1 eV under it (Wei et al., Chem. Sci. 16, 6744, 2025), and uranyl salts absorb from 2.5 eV (Skrodzki et al., Sci. Rep. 8, 11629, 2018), though our HSE06 gives UO₂F₂ a gap of 5.0 eV. If p, d or f levels of uranium form a band edge, spin–orbit coupling mixes them, which can brighten a weak or forbidden transition, though not one that parity forbids. r²SCAN misplaces the f levels of uranium, so the transitions from or to them are unreliable.", "The onsets share the error of HSE06's gap. In our three tests on gaps that end in an empty f level, HSE06 without spin–orbit coupling lay 0 to 1.1 eV above the measured optical gap.", "The remaining notes are on the crystal's structure and ground state.", "A real form can lie above another if it is made at high pressure or temperature. DFT can also misrank two forms, as r²SCAN puts rutile above anatase, and hcp Co above bcc.", "Where empty 5f levels set the gap, that in r²SCAN can be far narrower than a hybrid functional's, and we haven't tested it against measurement.", "With spin–orbit coupling a gap in r²SCAN is usually too narrow, so it needn't be nearer the real one than the gap without."], "caution": "Some of these results are doubtful; see the notes after them.", "values": {"refractive_index_at_long_wavelengths": 2.01, "electronic_permittivity": 4.04, "refractive_index_at_589_nm": 2.05, "abbe_number": 34, "onset_of_direct_absorption_at_1_per_μm_eV": 4.62, "onset_above_band_gap_eV": 0.95, "onset_of_direct_absorption_at_10_per_μm_eV": 5.27, "direct_absorption_at_589_nm_per_μm": 0, "efficiency_of_an_ideal_solar_cell_0.5_μm_thick_by_direct_absorption_percent": 0.0}, "structure": {"cell": {"a": 8.651}, "sites": [["Ba", "8c", 0.25, 0.25, 0.25], ["Cd", "4a", 0, 0, 0], ["U", "4b", 0.5, 0.5, 0.5], ["O", "24e", 0.2606, 0, 0]], "relaxed_in": "r²SCAN", "starting_structure": "a calculated one from the Materials Project"}, "ground_state": {"method": "r²SCAN", "program": "dft", "energy_above_hull_meV_per_atom": 20, "magnetic_order": "none"}, "notes_on_the_results": {"notes": ["Every transition is moved up by 1.63 eV, which makes the least direct gap 3.66 eV, as in HSE06. That is also its band gap.", "The transition across r²SCAN's least direct gap, at L, is forbidden or nearly so: its Kane energy 2|p|²/m is under 0.01 eV. No transition at that point up to 3.0 eV higher has a mean Kane energy of 1 eV.", "Direct absorption that is under 1 per μm, but can still matter in a thick piece, begins at the least direct gap of 3.66 eV.", "Up to 11 eV, the mean ε₂, smoothed, has 6 peaks, of which the lowest in energy and the most prominent are 3.4 at 5.8 eV, 5.2 at 7.0 eV, 5.1 at 9.0 eV and 4.8 at 10.1 eV.", "Spin–orbit coupling, which is left out, narrows the least direct gap by 0.33 eV, and may move the onsets by as much.", "The remaining notes are on the crystal's structure and ground state.", "The crystal lies 20 meV per atom above another structure of this formula, one from OQMD in space group C2/m."]}, "run_times": {"this_property": ["HSE06 single point with band energies (10 atoms, 4×4×4 k-mesh, bands at 2 k-points): 28 s on 16 vCPUs (AMD EPYC).", "r²SCAN single point with independent-particle optics, 2 runs (10 atoms, 5×5×5 k-mesh): 9 s (1 k-point for the optics, 38 empty bands) and 61 s (56 empty bands) on 4 vCPUs (AMD EPYC).", "Together these used 12 vCPU-minutes."]}}